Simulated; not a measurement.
{"formula": "Zr2Ti3Ir", "space_group": "R-3m", "property": "relaxed structure and formation energy", "method": {"name": "r²SCAN", "program": "our DFT code", "known_error": "On alloys and other crystals with few anions or none in our tests, it missed measured formation enthalpies by 0.05 eV per atom and volumes by 1.5% on average. Its competing phases and elements may have used any of our builds. Put on one zero, their energies agreed within 0.13 meV per atom in nine of ten, but about one magnetic run in fifty ended in another state."}, "notes": ["A learned potential took the relaxation's first steps, and DFT finished it. No distortion of lower symmetry was looked for, except any that an order of spins or orbitals brings, so the crystal may be unstable against one.", "The values with spin–orbit coupling rest on a further run, with no atom moved. All the others leave it out.", "The hull is built from a list of measured and predicted phases of these elements, in the same method. Most of those were relaxed by a learned potential and then loosely by DFT, which in a few left the potential's cell as it was.", "In our tests the cohesive energies of 22 transition metals missed by 0.4 eV per atom on average, and a compound carries its elements' errors in proportion.", "The states at the Fermi level are averaged over about 0.1 eV.", "The formation energy is relative to ω-Zr (lower in r²SCAN than its usual form), ω-Ti (lower in r²SCAN than its usual form) and fcc Ir."], "values": {"formation_energy_eV_per_atom": -0.475, "energy_above_hull_meV_per_atom": 0, "cohesive_energy_eV_per_atom": 5.9, "band_gap_eV": 0.0, "states_at_fermi_level_per_eV_per_atom": 1.07, "unenhanced_sommerfeld_coefficient_mJ_per_K2_per_mol_of_atoms": 2.51, "density_g_per_cm3": 7.83, "volume_Å3_per_atom": 18.32, "magnetic_order": "none", "formation_energy_with_spin_orbit_eV_per_atom": -0.479, "band_gap_with_spin_orbit_eV": 0.0, "states_at_fermi_level_with_spin_orbit_per_eV_per_atom": 1.05, "dimensions_of_bonding": 3, "is_polar": false, "nearest_neighbours_Å": {"Ti–Ir": 2.59, "Zr–Ti": 3.01}, "neighbours": {"Zr": "9 Ti (3 at 3.01 and 6 at 3.18 Å), 4 Zr (1 at 3.03 and 3 at 3.39 Å) and 3 Ir at 3.27 Å", "Ti": "2 Ir at 2.59 Å, 4 Ti at 2.80 Å and 6 Zr (2 at 3.01 and 4 at 3.18 Å) [icosahedron]", "Ir": "6 Ti at 2.59 Å and 6 Zr at 3.27 Å [icosahedron]"}, "lowest_mixture_of_other_formulas": [{"formula": "ZrTiIr", "space_group": "Imma", "share_of_atoms": 0.5, "formation_energy_eV_per_atom": -0.837, "structure_is_from": "Alexandria"}, {"formula": "Ti", "share_of_atoms": 0.333}, {"formula": "Zr", "share_of_atoms": 0.167}], "energy_above_that_mixture_meV_per_atom": -56}, "structure": {"cell": {"a": 5.592, "c": 12.179}, "sites": [["Zr", "6c", 0, 0, 0.3755], ["Ti", "9d", 0.5, 0, 0.5], ["Ir", "3a", 0, 0, 0]], "relaxed_in": "r²SCAN", "before_relaxation": {"source": "a guess, made by putting other elements into another crystal's structure, and relaxing or resizing it with learned potentials", "space_group": "R-3m", "cell": {"a": 5.586, "c": 12.407}, "sites": [["Zr", "6c", 0, 0, 0.3758], ["Ti", "9d", 0.5, 0, 0.5], ["Ir", "3a", 0, 0, 0]]}}, "repeats": [{"of": "relaxation and ground state", "report": ["VASP relaxed Zr₂Ti₃Ir again in r²SCAN, from our DFT code's structure but with its own starting spins, with VASP's own PAW files and energies of the elements. Our DFT code's values are in brackets.", "It has space group R-3m, with a = 5.597 Å (5.592 Å), c = 12.164 Å (12.179 Å).", "Formation energy: −0.478 eV per atom (−0.475).", "Volume: 18.33 Å³ per atom (18.32).", "Gap: 0.00 eV (0.00)."], "run_times": {"this_calculation": ["The learned potential PET-OMat, finite-difference Hessian to precondition DFT's relaxation, 2 runs (6 atoms): 6 to 8 s each on 4 vCPUs (AMD EPYC)."]}}], "notes_on_the_results": {"notes": ["Another structure of this formula, one built by analogy with a form of Zr₂IrAl₃, in space group P6_3/mmc, lies 13 meV per atom above the crystal.", "The relaxed crystal is itself among the listed phases, one built by analogy with a form of Zr₂V₃Ir.", "No lower state came from starting with parallel or opposed spins."]}, "run_times": {"relaxation_and_ground_state": ["The learned potential PET-MAD, first guess at the structure, which DFT may not use (6 atoms): 11 s on 4 vCPUs (Intel Xeon).", "Our DFT code, r²SCAN single point, 14 runs: from 8 s (6 atoms, 484 k-points, light settings) to 30 s (12 atoms, 242 k-points, spin-polarised, light settings) on 4 vCPUs (AMD EPYC), summing to 4.1 min.", "Our DFT code, r²SCAN single point, 5 runs (spin-polarised, light settings): from 8 s (6 atoms, 500 k-points) to 35 s (12 atoms, 250 k-points) on 16 vCPUs (AMD EPYC), summing to 1.9 min.", "Our DFT code, r²SCAN relaxation (6 atoms, 7×7×7 k-mesh, 5 steps): 17 s on 4 vCPUs (AMD EPYC).", "Our DFT code, r²SCAN single point with band energies (6 atoms, 500 k-points, bands at 247 k-points): 20 s on 4 vCPUs (AMD EPYC).", "Our DFT code, r²SCAN single point with density of states (6 atoms, 243 k-points, 1,944-point k-mesh for the density of states): 13 s on 4 vCPUs (AMD EPYC).", "Our DFT code, r²SCAN+SOC single point with density of states (6 atoms, 243 k-points, 1,944-point k-mesh for the density of states): 15 s on 16 vCPUs (AMD EPYC).", "Together these used 54 vCPU-minutes."]}}